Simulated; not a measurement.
{"formula": "BiIn2S4", "space_group": "P4/nnc", "property": "vacancy", "of": {"defect": "In vacancy", "charge": 0}, "method": {"name": "r²SCAN+rVV10 supercell, relaxed in a fixed cell", "program": "dft", "known_error": "In 25 pure metals the vacancy's energy was 0.3 eV from the measured one on average and up to 1.1 eV off, and five vacancies other than O's in compounds with a gap were 0.2 to 1.1 eV too low; no alloy or metallic compound was checked, and of magnetic compounds only two oxides, whose O vacancies were 0.3 and 0.9 eV too high."}, "notes": ["Only the neutral defect was calculated, though in a crystal with a gap a charged one may cost less.", "An element's sites are numbered in the order in which the structure lists them.", "The values leave out spin–orbit coupling.", "The remaining notes are on the crystal's structure and ground state.", "Without spin–orbit coupling, the gap in r²SCAN+rVV10 of a compound of Pb, Bi or Po can be far wider than the real one, as it is in PbTe and Bi₂Te₃.", "With spin–orbit coupling a gap in r²SCAN+rVV10 is usually too narrow, so it needn't be nearer the real one than the gap without."], "structure": {"origin_choice": 2, "cell": {"a": 7.565, "c": 13.199}, "sites": [["Bi", "4e", 0.25, 0.25, 0.1284], ["In", "4c", 0.25, 0.75, 0.75], ["In", "4d", 0.25, 0.75, 0], ["S", "16k", 0.0797, 0.5724, 0.6256]], "relaxed_in": "r²SCAN+rVV10", "starting_structure": "a guess, made by putting other elements into another crystal's structure, and relaxing or resizing it with learned potentials"}, "values": {"formation_energy_with_its_atom_put_in_its_element_eV": null, "element_as": null, "change_of_net_moment_muB": null}, "ground_state": {"method": "r²SCAN+rVV10", "program": "dft", "energy_above_hull_meV_per_atom": 41, "magnetic_order": "none"}, "notes_on_the_results": {"notes": ["Its energy isn't settled. Of the 69 atoms over 5.3 Å away, it moves 1 by more than the 0.5 Å that is allowed. The largest such move is Bi's 0.97 Å, so the supercell may be too small for it, or the crystal unstable. In a supercell of 84 atoms that repeats every 10.7 Å, the calculation gave 3.51 eV for the vacancy on In2, against fcc In (space group Fm-3m). The cell's net moment changed by 1.00 μB. A lone vacancy's energy in this crystal may be very different, so nothing here counts as a value. A learned potential (PET-OMat) gave DFT its first guess. Five further starting structures for DFT had a new bond between two of the vacancy's anions. Those gave no clearly lower form."]}, "run_times": {"this_property": ["The learned potential PET-OMat, relaxations of a supercell with a vacancy (83 atoms, 2 defect positions): 85 s on 16 vCPUs (AMD EPYC).", "r²SCAN+rVV10 relaxation in a fixed cell, 22 runs (4 k-points): from 65 s (83 atoms, 7 steps) to 3.0 min (83 atoms, spin-polarised, 10 steps) on 16 vCPUs (AMD EPYC), summing to 46 min.", "r²SCAN+rVV10 single point, 26 runs (83 atoms, spin-polarised): from 50 s (4 k-points) to 2.7 min (12 k-points) on 16 vCPUs, summing to 32 min.", "r²SCAN+rVV10 single point, 2 runs (28 atoms): 18 s (12 k-points) and 33 s (36 k-points) on 4 vCPUs (AMD EPYC).", "Together these used 21 vCPU-hours.", "Its runs, timed or not, include those on the perfect crystal, but not any shared ones behind its element's energy."]}}